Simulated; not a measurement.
{"formula": "C24H22Cu2I2N4", "space_group": "P-1", "property": "orbital make-up of the electronic states", "method": {"name": "r²SCAN+rVV10, with Löwdin's projections of the states", "program": "our DFT code", "known_error": "In our tests on 61 crystals, our DFT code and VASP agreed within 0.05 eV on a centre and 1 point on a share nine times in ten, but another choice of orbitals often changes a share by 10 to 60% of itself, and typically moves a centre by 0.1 eV, or by 0.3 for an early metal's d and 0.7 for a metal's p."}, "notes": ["Our DFT code projects the states on free atoms' orbitals, made orthogonal by Löwdin's method, and our own script averages over energy, so counts and shares are approximate.", "A shell's centre is the mean energy of the middle 80% of its filled states, over all its element's atoms, and its marks are the means around their 10% and 90% points. Its count includes its share of the bonds, so a formally empty shell has one too.", "Energies are from the valence-band top, and states are counted down to −12 eV. A shell may have gaps between its marks, so its centre is a mean and needn't be a level. Weight in a distant band can pull a mark far out, and the centre too.", "The shares of the highest filled and the lowest empty state are means over any states that are degenerate with them. Those within 0.3 eV can differ, since a flatter band nearby can outweigh that state.", "The rest of the states lies in shells that aren't named, such as most elements' outer s, or in no orbital, as between the atoms. Most metals' empty p shells aren't projected on, so their neighbours' counts and shares take in part of that weight.", "These states are calculated without spin–orbit coupling, which would split I 5p.", "The remaining notes are on the crystal's structure and ground state.", "r²SCAN binds monovalent Cu in halides too weakly against divalent Cu and the metal, by 0.3 to 0.5 eV for each Cu atom in our tests against measurement. So it makes the real CuCl, CuBr and CuI unstable, and halides with less Cu too stable.", "r²SCAN+rVV10 puts Cu's and Ag's filled d levels too high, so such a compound's gap is typically 0.6 to 1.1 eV too narrow, and can close."], "caution": "Some of these results are doubtful; see the notes after them.", "structure": {"cell": {"a": 6.899, "b": 8.633, "c": 10.395, "alpha": 66.49, "beta": 86.43, "gamma": 78.12}, "sites": [["N", "2i", 0.1855, 0.2805, 0.256], ["N", "2i", 0.2244, 0.5426, 0.1098], ["H", "2i", 0.0506, 0.6283, 0.3217], ["H", "2i", 0.0629, 0.4113, 0.4365], ["H", "2i", 0.095, 0.8051, 0.0126], ["H", "2i", 0.2454, 0.0143, 0.155], ["H", "2i", 0.2214, 0.7503, 0.4357], ["H", "2i", 0.3504, 0.7481, 0.9799], ["H", "2i", 0.2947, 0.6129, 0.8157], ["H", "2i", 0.3126, 0.0794, 0.901], ["H", "2i", 0.2792, 0.7499, 0.1455], ["H", "2i", 0.3295, 0.3728, 0.7355], ["H", "2i", 0.4854, 0.2518, 0.4409], ["Cu", "2i", 0.0793, 0.104, 0.4089], ["C", "2i", 0.1463, 0.5003, 0.359], ["C", "2i", 0.1848, 0.4402, 0.2428], ["C", "2i", 0.2365, 0.7229, 0.0587], ["C", "2i", 0.2298, 0.278, 0.125], ["C", "2i", 0.25, 0.444, 0.0307], ["C", "2i", 0.2558, 0.143, 0.0809], ["C", "2i", 0.2843, 0.4836, 0.8889], ["C", "2i", 0.2922, 0.1809, 0.9398], ["C", "2i", 0.3027, 0.3487, 0.8451], ["C", "2i", 0.3319, 0.5013, 0.4292], ["C", "2i", 0.3437, 0.6398, 0.4637], ["C", "2i", 0.4906, 0.3613, 0.4662], ["I", "2i", 0.2003, 0.0081, 0.6601]], "relaxed_in": "r²SCAN+rVV10", "starting_structure": "a measured one from the Crystallography Open Database"}, "values": {"filled_shells": {"N 2p": {"electrons_per_atom": 3.2, "centre_eV": -6.26, "lower_mark_eV": -10.1, "upper_mark_eV": -2.5}, "H 1s": {"electrons_per_atom": 0.7, "centre_eV": -6.88, "lower_mark_eV": -10.3, "upper_mark_eV": -4.5}, "Cu 3d": {"electrons_per_atom": 9.8, "centre_eV": -1.52, "lower_mark_eV": -3.2, "upper_mark_eV": -0.7}, "C 2p": {"electrons_per_atom": 2.7, "centre_eV": -6.16, "lower_mark_eV": -10.0, "upper_mark_eV": -2.3}, "I 5p": {"electrons_per_atom": 5.5, "centre_eV": -2.74, "lower_mark_eV": -4.2, "upper_mark_eV": -0.8}}, "shares_within_0.3_eV_of_the_valence_band_top_percent": {"Cu 3d": 60, "I 5p": 30, "N 2p": 4, "C 2p": 1, "the rest": 4}, "shares_within_0.3_eV_of_the_conduction_band_bottom_percent": {"C 2p": 81, "N 2p": 8, "H 1s": 3, "the rest": 7}, "shares_of_the_highest_filled_state_percent": {"Cu 3d": 59, "I 5p": 31, "N 2p": 4, "C 2p": 1, "the rest": 4}, "shares_of_the_lowest_empty_state_percent": {"C 2p": 79, "N 2p": 6, "H 1s": 4, "Cu 3d": 1, "the rest": 10}}, "ground_state": {"method": "r²SCAN+rVV10", "program": "our DFT code", "energy_above_hull_meV_per_atom": 158, "magnetic_order": "none"}, "notes_on_the_results": {"notes": ["What a shell has below the lowest energy that is counted, as in the 2s bands of N, O and F, is left out, so its count can be short. That limit may run through a band here, so the marks and centres of N 2p, H 1s and C 2p may depend on it.", "The remaining notes are on the crystal's structure and ground state.", "Its volume ends 6% smaller than in the measured structure from which it began. The calculation leaves out thermal and zero-point expansion."]}, "run_times": {"this_property": ["Our DFT code, r²SCAN+rVV10 single point with density of states (54 atoms, 48 k-points, 378-point k-mesh for the density of states): 2.4 min on 16 vCPUs (AMD EPYC)."]}}